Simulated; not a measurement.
{"formula": "RbCuZrTeSe2", "space_group": "Cmcm", "property": "effective masses", "method": {"name": "r²SCAN+rVV10 without spin–orbit coupling or phonons, as the bare bands' conductivity masses, averaged over each edge's carriers at 300 K", "program": "The DFT code and BoltzTraP2 26.3.1", "known_error": "Our tests don't cover masses that fail their checks, or that are from a gap under 0.1 eV."}, "notes": ["Carrier masses, by BoltzTraP2 on the DFT code's bands in r²SCAN+rVV10 without spin–orbit coupling, whose gap is 0.06 eV. They are averaged over the carriers in all of a band edge's valleys at 300 K, with one relaxation time. The figures in these notes are only a guide, and aren't given as values.", "The remaining notes are on the crystal's structure and ground state.", "r²SCAN+rVV10 puts Cu's and Ag's filled d levels too high, so such a compound's gap is typically 0.6 to 1.1 eV too narrow, and can close."], "caution": "Some of these results are doubtful; see the notes after them.", "values": {"electron_mass_mₑ": null, "hole_mass_mₑ": null}, "structure": {"cell": {"a": 3.953, "b": 15.818, "c": 10.577}, "sites": [["Rb", "4c", 0, 0.2334, 0.25], ["Cu", "4c", 0, 0.5272, 0.25], ["Zr", "4a", 0, 0, 0], ["Te", "4c", 0, 0.9216, 0.25], ["Se", "8f", 0, 0.3889, 0.5602]], "relaxed_in": "r²SCAN+rVV10", "starting_structure": "a calculated one from the Open Quantum Materials Database"}, "ground_state": {"method": "r²SCAN+rVV10", "program": "dft", "energy_above_hull_meV_per_atom": 18, "magnetic_order": "none"}, "notes_on_the_results": {"notes": ["Electrons, whose edge lies at Γ: 0.23 mₑ along a, 4.79 along c and 5.07 along b, with a harmonic mean of 0.63. Their density-of-states mass, with all bands and valleys, is 1.35 mₑ. At the edge's own wavevector, the next band lies 0.15 eV higher. Among the states within 0.1 eV of the edge, that vertical distance falls to zero.", "Holes, whose edge lies at Γ: 0.13 mₑ along a, 0.33 along c and 16.1 along b, with a harmonic mean of 0.27. Their density-of-states mass, with all bands and valleys, is 0.64 mₑ. At the edge's own wavevector, the next band lies 0.44 eV lower. Among the states within 0.1 eV of the edge, that vertical distance falls to about 0.36 eV.", "With a gap under 0.1 eV the masses are unsure, since a slight error in the levels could close it, or change a light mass greatly.", "The remaining notes are on the crystal's structure and ground state.", "Spin–orbit coupling takes the ground state's density of states at the Fermi level from 0.00 to 0.04 per eV per atom."]}, "run_times": {"this_property": ["r²SCAN+rVV10 single point with band energies, 6 runs (12 atoms, 144 k-points): from 6 s (bands at 48 k-points) to 52 s (bands at 249 k-points) on 16 vCPUs, summing to 2.8 min.", "BoltzTraP2, band interpolation and Boltzmann transport (12 atoms, 4 bands, 665 irreducible k-points): 14 s on 4 vCPUs (AMD EPYC).", "Together these used 45 vCPU-minutes."]}}